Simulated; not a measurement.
{"formula": "La4SnSi", "space_group": "P2_1/m", "property": "magnetic ground state among collinear orders", "method": {"name": "r²SCAN", "program": "dft", "known_error": "On metals with no moment on V to Ni or in an f shell in our tests, it told rightly whether a magnet has a net moment or is an antiferromagnet in 4 of 7, gave moments to 7 of 18 that have no magnetic order, and made weak magnets' moments several times too large. Its competing phases and elements may have used any of our builds. Put on one zero, their energies agreed within 0.13 meV per atom in nine of ten, but about one magnetic run in fifty ended in another state."}, "notes": ["The moments are spins alone, and a site's is that within a sphere whose radius is about 0.4 of its atom's shortest bond.", "A label such as La3 counts that element's sites, in the structure's order.", "The values with spin–orbit coupling rest on a further run, with no atom moved and the spins started along c. All the others leave it out.", "r²SCAN can give a metal moments that are too large, or that the real one lacks, and can choose the wrong order."], "caution": "Some of these results are doubtful; see the notes after them.", "values": {"magnetic_order": "ferromagnetic", "kind_of_order_is_decided_in_this_method": false, "net_moment_μB_per_formula_unit": 0.17, "magnetisation_T": 0.01, "site_moments_μB": {"La3": 0.08}, "spin_polarisation_at_fermi_level_percent": -24, "with_spin_orbit": {"sizes_of_spin_moments_μB": {"La": {"from": 0.08, "to": 0.19}}, "net_spin_moment_μB_per_formula_unit": 1.26}, "without_it_on_the_same_k_points": {"sizes_of_spin_moments_μB": {"La": {"from": 0.08, "to": 0.19}}, "net_spin_moment_μB_per_formula_unit": 1.26}, "list_of_orders": [{"order": "parallel spins", "energy_meV_per_magnetic_atom": 0}, {"order": "no moments", "energy_meV_per_magnetic_atom": 28}]}, "structure": {"cell": {"a": 5.977, "b": 7.031, "c": 9.109, "beta": 101.16}, "sites": [["La", "2e", 0.1629, 0.25, 0.0477], ["La", "2e", 0.7917, 0.25, 0.6279], ["La", "4f", 0.3285, 0.5238, 0.7475], ["Sn", "2e", 0.2255, 0.25, 0.4181], ["Si", "2e", 0.6551, 0.25, 0.9478]], "relaxed_in": "r²SCAN", "starting_structure": "a calculated one from the Alexandria database"}, "ground_state": {"method": "r²SCAN", "program": "dft", "energy_above_hull_meV_per_atom": 62}, "notes_on_the_results": {"notes": ["By their coarse meshes of k-points, the list's energies can be several meV off.", "The polarisation is averaged over about 0.1 eV, and is negative since it favours the minority spin.", "The magnetic order is undecided, since a rougher run with opposed spins, which are slight within the atomic spheres, ended near or below parallel spins and wasn't followed up. The values are for the lowest of the other states.", "No state is clearly lower than this one, of those found from eight collinear starts. The list's distances and energies, per magnetic atom, are from rougher runs with fewer k-points, on the structure relaxed from parallel spins. With the two compared states relaxed and with the full k-points, the best other state lies 23 meV per magnetic atom higher. One rougher run, whose opposed spins are slight within the atomic spheres, ended 2.6 meV per magnetic atom above parallel spins, and isn't counted among the other states. So parallel spins may lead by less or not at all. The atoms that count as magnetic here are half of the La.", "Its states at the Fermi level have no value with spin–orbit coupling, since the ground state and the further runs with it and without it don't all have the same net moment, which may or may not be the coupling's doing."]}}